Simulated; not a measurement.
{"formula": "ZrO2", "crystal": "monoclinic ZrO2", "space_group": "P2_1/c", "property": "how much a point defect lowers the lattice thermal conductivity", "of": {"defect": "Si on Zr's site", "site": "4e (0.2237, 0.0419, 0.2903)", "charge": 0, "unpaired_electrons": 0, "guest's_distance_from_that_site_in_r²SCAN_Å": 0.54, "masses_amu": {"Si": 28.1, "Zr": 91.2}, "1e20_per_cm3_as_percent_of_the_atoms": 0.12}, "series": ["Defects on Zr's site in monoclinic ZrO2, at a charge of 0, as scatterers of heat", "Si on Zr's site in monoclinic ZrO2, at each charge, as a scatterer of heat", "Si on Zr's site in different crystals, at a charge of 0, as a scatterer of heat"], "method": {"programs": "VASP 6.6.1 for the forces, phono3py 4.13 for three-phonon scattering and the Boltzmann equation, FourPhonon 1.3 for four-phonon scattering, and our own scripts for the sum over the three lowest branches, isotope scattering (by Tamura's formula), relaxations, force constants and T-matrix", "steps": ["The defect's spin and starting structure were taken from a separate search of ours in VASP, among several structures.", "It was relaxed in r²SCAN in supercells of 72 and 144 sites, and from r²SCAN's structure in HSE06 and in PBEsol in 72, each at that method's own lattice constants. Its distances and stretching constants are given for the large supercell in r²SCAN, and for the small one in the other two.", "In each of those, force constants were calculated for the guest and its first neighbours, and for any far-moved or spin-bearing atoms and their neighbours, by moves of ±0.02 Å, with symmetry used for equivalent atoms. In r²SCAN's small supercell that was done for the nearest 17 atoms, out to about the second neighbours, and every method takes the outer ones' part from there. HSE06 and PBEsol take the change from the small supercell to the large one from r²SCAN. Further out, to about 9 Å, the change in the force constants comes from the defect's strain and the pure crystal's third-order constants.", "Each phonon's rate of scattering is the T-matrix's, which holds to all orders for one defect in an endless crystal (after Mingo and others, 2010). It's averaged over the defect's orientations, multiplied by the concentration, and added to the phonon's other rates. A rate that is given for a frequency is a weighted mean over the phonons within about 12% of it, each scaled to it as the fourth power (or within about 20% and as the square, for the pure crystal's). So near a sharp resonance it can be far from the rate at that very frequency. Mass and bonds interfere, so their separate parts don't add up to the whole. A resonance here is a frequency at which one scattering channel's phase shift rises through an odd multiple of π/2, where that channel scatters as strongly as it can. It may be sharp or very broad, and is counted only if the shift goes on by at least 0.1π before it falls back. The shifts are found with the crystal's spectrum smoothed over about 0.2% of its highest frequency, so a resonance that needs a sharper feature of that spectrum, such as a flat band's edge, isn't counted. In 200 tests on coarser grids of frequencies and wavevectors, 96% gave the same result within 3%. In the others the lowest resonance moved by up to 60%, or was found on only one grid.", "The pure crystal was relaxed in each method, at 0 K and with no thermal expansion. HSE06's was relaxed in r²SCAN with the hybrid's change in the forces and stress added, as found in a supercell of 72 atoms.", "Its harmonic force constants come from moving each atom by ±0.02 Å, in r²SCAN in a supercell of 144 atoms. HSE06's and PBEsol's are those, plus the method's own difference from r²SCAN in 72 atoms. Each supercell has one k-point, away from Γ, and a cutoff of 420 eV. The dipoles' long-range part has VASP's Born charges in PBEsol, and the electronic permittivity in r²SCAN from our DFT code. It's multiplied by 1.04 in HSE06 and 0.92 in PBEsol, as fitted to their distant force constants.", "Its third- and fourth-order constants were fitted to the forces in small, randomly shaken supercells, in r²SCAN and in PBEsol. HSE06 has no fit of its own. It takes r²SCAN's, with the third order multiplied by 1.03, the ratio of the two methods' cubic forces in one shaken supercell.", "The conductivity is the lattice's alone, with three-phonon, four-phonon and natural isotope scattering, and is a mean over directions unless one is named. Relaxation times were summed over a mesh of 2,197 wavevectors, except in the three lowest branches, which our own script summed over 6,000 distinct ones that crowd towards Γ. There the three- and four-phonon rates are interpolated, with the three-phonon ones near Γ calculated on meshes two and four times as fine. For longer waves than were calculated, both are taken to fall as the square of the frequency. What the full solution of the Boltzmann equation adds to the relaxation times' result was taken from a mesh of 125 wavevectors, and the tunnelling between branches was added."], "known_error": "This method missed our pass mark against measurements at 300 K. For 11 impurities that give few free carriers, r²SCAN's added thermal resistivity is typically off by a factor of 1.6, either way, where the mark was 1.5. The worst three are off by 2.5 to 3, and the conductivity itself typically by 22%. Of 21 pairs of their samples that differ clearly, 15 are in the right order. A twelfth impurity gave no result. No oxide is in that check. The change in the force constants is cut off beyond the nearest atoms, in every method alike. Against r²SCAN's own forces for a frozen sound wave, on ten dopants, that put the bonds' part of the scattering off by about 10% in the middle of the acoustic band, and by a typical factor of 1.5 (2.7 at worst) at the lowest frequencies tested, either way. Against published calculations of 12 defects, r²SCAN's added resistivity is within 40% for nine. For three shallow dopants it's about two to four times smaller than theirs, which we haven't explained."}, "results": {"r²SCAN": {"mean_conductivity_at_300_K_W_per_m_K": {"pure": 10.9, "1e17 per cm³": 10.9, "1e18 per cm³": 10.8, "1e19 per cm³": 10.6, "1e20 per cm³": 8.7, "1e21 per cm³": 4.77}, "defects_per_cm3_that_lower_it_by": {"a tenth": 4e+19, "half": 6.6e+20}, "with_1e20_defects_per_cm3": {"fall_at_300_K_percent": 20, "added_thermal_resistivity_at_300_K_m_K_per_kW": 23, "conductivity_at_300_K_with_part_of_the_scattering_W_per_m_K": {"the change of mass alone": 10.6, "the change of the bonds alone": 8.51}, "other_conductivities_W_per_m_K": {"along a, at 300 K": {"pure": 10.6, "with_defects": 8.5}, "along b, at 300 K": {"pure": 12.6, "with_defects": 10.0}, "across a and b, at 300 K": {"pure": 9.39, "with_defects": 7.6}, "at 200 K": {"pure": 17.6, "with_defects": 12.3}, "at 400 K": {"pure": 8.03, "with_defects": 6.86}, "at 600 K": {"pure": 5.47, "with_defects": 4.98}, "with boundaries that limit free paths to 20 nm, at 300 K": {"pure": 5.2, "with_defects": 4.34}, "with boundaries that limit free paths to 100 nm, at 300 K": {"pure": 7.6, "with_defects": 6.01}, "with boundaries that limit free paths to 1000 nm, at 300 K": {"pure": 9.68, "with_defects": 7.61}}, "below_which_half_of_the_heat_is_carried_by_relaxation_times_at_300_K": {"frequency_THz": {"pure": 2.9}, "free_path_nm": {"pure": 27}}, "mean_scattering_rates_of_phonons_at_300_K_per_ns": {"1.5 THz": {"by_the_defects": 4.0, "by_their_mass_alone": 0.22, "by_their_bonds_alone": 4.4, "in_the_pure_crystal": 55}, "2 THz": {"by_the_defects": 15, "by_their_mass_alone": 0.68, "by_their_bonds_alone": 19, "in_the_pure_crystal": 85}, "3 THz": {"by_the_defects": 110, "by_their_mass_alone": 3.8, "by_their_bonds_alone": 150, "in_the_pure_crystal": 170}, "4 THz": {"by_the_defects": 140, "by_their_mass_alone": 12, "by_their_bonds_alone": 140, "in_the_pure_crystal": 270}, "6 THz": {"by_the_defects": 190, "by_their_mass_alone": 52, "by_their_bonds_alone": 160, "in_the_pure_crystal": 480}, "8 THz": {"by_the_defects": 190, "by_their_mass_alone": 51, "by_their_bonds_alone": 190, "in_the_pure_crystal": 680}}}, "lowest_resonance": {"frequency_THz": 7.5}, "the_guest's_neighbours": [{"to": "1 O", "distance_Å": 1.64, "stretching_constant_eV_per_Å2": 20.0}, {"to": "1 O", "distance_Å": 1.66, "stretching_constant_eV_per_Å2": 17.7}, {"to": "1 O", "distance_Å": 1.69, "stretching_constant_eV_per_Å2": 13.5}, {"to": "1 O", "distance_Å": 1.72, "stretching_constant_eV_per_Å2": 11.2}, {"to": "1 O", "distance_Å": 2.76, "stretching_constant_eV_per_Å2": -2.4}, {"to": "1 O", "distance_Å": 2.88, "stretching_constant_eV_per_Å2": -2.2}, {"to": "1 O", "distance_Å": 2.93, "stretching_constant_eV_per_Å2": -1.3}], "Zr's_neighbours_in_the_pure_crystal": [{"to": "1 O", "distance_Å": 2.06, "stretching_constant_eV_per_Å2": 6.4}, {"to": "1 O", "distance_Å": 2.07, "stretching_constant_eV_per_Å2": 5.7}, {"to": "1 O", "distance_Å": 2.15, "stretching_constant_eV_per_Å2": 3.5}, {"to": "2 O", "distance_Å": 2.17, "stretching_constant_eV_per_Å2": 3.2}, {"to": "1 O", "distance_Å": 2.26, "stretching_constant_eV_per_Å2": 1.2}, {"to": "1 O", "distance_Å": 2.26, "stretching_constant_eV_per_Å2": -0.1}], "principal_stiffnesses_against_moving_that_atom_alone_eV_per_Å2": {"Si": [25.9, 37.3, 40.2], "Zr in the pure crystal": [21.6, 22.9, 23.0]}}, "HSE06": {"mean_conductivity_at_300_K_W_per_m_K": {"pure": 10.7, "1e17 per cm³": 10.7, "1e18 per cm³": 10.7, "1e19 per cm³": 10.4, "1e20 per cm³": 8.55, "1e21 per cm³": 4.68}, "defects_per_cm3_that_lower_it_by": {"a tenth": 4e+19, "half": 6.5e+20}, "with_1e20_defects_per_cm3": {"fall_at_300_K_percent": 20, "added_thermal_resistivity_at_300_K_m_K_per_kW": 23, "conductivity_at_300_K_with_part_of_the_scattering_W_per_m_K": {"the change of mass alone": 10.4, "the change of the bonds alone": 8.37}, "other_conductivities_W_per_m_K": {"along a, at 300 K": {"pure": 10.7, "with_defects": 8.53}, "along b, at 300 K": {"pure": 12.0, "with_defects": 9.5}, "across a and b, at 300 K": {"pure": 9.44, "with_defects": 7.63}, "at 200 K": {"pure": 17.5, "with_defects": 12.2}, "at 400 K": {"pure": 7.95, "with_defects": 6.78}, "at 600 K": {"pure": 5.42, "with_defects": 4.93}, "with boundaries that limit free paths to 20 nm, at 300 K": {"pure": 5.15, "with_defects": 4.29}, "with boundaries that limit free paths to 100 nm, at 300 K": {"pure": 7.5, "with_defects": 5.91}, "with boundaries that limit free paths to 1000 nm, at 300 K": {"pure": 9.53, "with_defects": 7.47}}, "below_which_half_of_the_heat_is_carried_by_relaxation_times_at_300_K": {"frequency_THz": {"pure": 2.9}, "free_path_nm": {"pure": 27}}, "mean_scattering_rates_of_phonons_at_300_K_per_ns": {"1.5 THz": {"by_the_defects": 4.2, "by_their_mass_alone": 0.21, "by_their_bonds_alone": 4.6, "in_the_pure_crystal": 54}, "2 THz": {"by_the_defects": 15, "by_their_mass_alone": 0.64, "by_their_bonds_alone": 19, "in_the_pure_crystal": 86}, "3 THz": {"by_the_defects": 110, "by_their_mass_alone": 3.6, "by_their_bonds_alone": 160, "in_the_pure_crystal": 170}, "4 THz": {"by_the_defects": 140, "by_their_mass_alone": 11, "by_their_bonds_alone": 150, "in_the_pure_crystal": 280}, "6 THz": {"by_the_defects": 190, "by_their_mass_alone": 53, "by_their_bonds_alone": 170, "in_the_pure_crystal": 490}, "8 THz": {"by_the_defects": 190, "by_their_mass_alone": 47, "by_their_bonds_alone": 190, "in_the_pure_crystal": 690}}}, "lowest_resonance": {"frequency_THz": 5.4}, "the_guest's_neighbours": [{"to": "1 O", "distance_Å": 1.64, "stretching_constant_eV_per_Å2": 20.0}, {"to": "1 O", "distance_Å": 1.65, "stretching_constant_eV_per_Å2": 18.7}, {"to": "1 O", "distance_Å": 1.68, "stretching_constant_eV_per_Å2": 14.5}, {"to": "1 O", "distance_Å": 1.71, "stretching_constant_eV_per_Å2": 12.0}, {"to": "1 O", "distance_Å": 2.79, "stretching_constant_eV_per_Å2": -2.5}, {"to": "1 O", "distance_Å": 2.89, "stretching_constant_eV_per_Å2": -2.3}, {"to": "1 O", "distance_Å": 2.96, "stretching_constant_eV_per_Å2": -1.4}], "Zr's_neighbours_in_the_pure_crystal": [{"to": "1 O", "distance_Å": 2.05, "stretching_constant_eV_per_Å2": 6.2}, {"to": "1 O", "distance_Å": 2.06, "stretching_constant_eV_per_Å2": 5.4}, {"to": "3 O", "distance_Å": 2.15, "stretching_constant_eV_per_Å2": 3.3}, {"to": "1 O", "distance_Å": 2.25, "stretching_constant_eV_per_Å2": 1.0}, {"to": "1 O", "distance_Å": 2.26, "stretching_constant_eV_per_Å2": -0.5}], "principal_stiffnesses_against_moving_that_atom_alone_eV_per_Å2": {"Si": [26.7, 38.7, 41.2], "Zr in the pure crystal": [22.1, 23.4, 23.7]}}, "PBEsol": {"mean_conductivity_at_300_K_W_per_m_K": {"pure": 10.8, "1e17 per cm³": 10.8, "1e18 per cm³": 10.8, "1e19 per cm³": 10.5, "1e20 per cm³": 8.51, "1e21 per cm³": 4.53}, "defects_per_cm3_that_lower_it_by": {"a tenth": 3.6e+19, "half": 5.8e+20}, "with_1e20_defects_per_cm3": {"fall_at_300_K_percent": 21, "added_thermal_resistivity_at_300_K_m_K_per_kW": 25, "conductivity_at_300_K_with_part_of_the_scattering_W_per_m_K": {"the change of mass alone": 10.5, "the change of the bonds alone": 8.26}, "other_conductivities_W_per_m_K": {"along a, at 300 K": {"pure": 10.4, "with_defects": 8.21}, "along b, at 300 K": {"pure": 12.8, "with_defects": 9.96}, "across a and b, at 300 K": {"pure": 9.34, "with_defects": 7.38}, "at 200 K": {"pure": 17.9, "with_defects": 12.1}, "at 400 K": {"pure": 7.98, "with_defects": 6.73}, "at 600 K": {"pure": 5.42, "with_defects": 4.89}, "with boundaries that limit free paths to 20 nm, at 300 K": {"pure": 5.16, "with_defects": 4.28}, "with boundaries that limit free paths to 100 nm, at 300 K": {"pure": 7.55, "with_defects": 5.88}, "with boundaries that limit free paths to 1000 nm, at 300 K": {"pure": 9.64, "with_defects": 7.42}}, "below_which_half_of_the_heat_is_carried_by_relaxation_times_at_300_K": {"frequency_THz": {"pure": 2.8}, "free_path_nm": {"pure": 28}}, "mean_scattering_rates_of_phonons_at_300_K_per_ns": {"1.5 THz": {"by_the_defects": 6.2, "by_their_mass_alone": 0.23, "by_their_bonds_alone": 8.7, "in_the_pure_crystal": 55}, "2 THz": {"by_the_defects": 26, "by_their_mass_alone": 0.7, "by_their_bonds_alone": 61, "in_the_pure_crystal": 86}, "3 THz": {"by_the_defects": 130, "by_their_mass_alone": 4.0, "by_their_bonds_alone": 130, "in_the_pure_crystal": 170}, "4 THz": {"by_the_defects": 140, "by_their_mass_alone": 11, "by_their_bonds_alone": 130, "in_the_pure_crystal": 270}, "6 THz": {"by_the_defects": 170, "by_their_mass_alone": 49, "by_their_bonds_alone": 150, "in_the_pure_crystal": 480}, "8 THz": {"by_the_defects": 190, "by_their_mass_alone": 53, "by_their_bonds_alone": 180, "in_the_pure_crystal": 710}}}, "lowest_resonance": {"frequency_THz": 3.2}, "the_guest's_neighbours": [{"to": "1 O", "distance_Å": 1.66, "stretching_constant_eV_per_Å2": 18.3}, {"to": "1 O", "distance_Å": 1.67, "stretching_constant_eV_per_Å2": 16.7}, {"to": "1 O", "distance_Å": 1.71, "stretching_constant_eV_per_Å2": 12.0}, {"to": "1 O", "distance_Å": 1.73, "stretching_constant_eV_per_Å2": 10.8}, {"to": "1 O", "distance_Å": 2.69, "stretching_constant_eV_per_Å2": -2.9}, {"to": "1 O", "distance_Å": 2.8, "stretching_constant_eV_per_Å2": -2.6}, {"to": "1 O", "distance_Å": 2.92, "stretching_constant_eV_per_Å2": -1.2}], "Zr's_neighbours_in_the_pure_crystal": [{"to": "1 O", "distance_Å": 2.05, "stretching_constant_eV_per_Å2": 6.1}, {"to": "1 O", "distance_Å": 2.06, "stretching_constant_eV_per_Å2": 5.7}, {"to": "1 O", "distance_Å": 2.15, "stretching_constant_eV_per_Å2": 3.6}, {"to": "1 O", "distance_Å": 2.15, "stretching_constant_eV_per_Å2": 3.3}, {"to": "1 O", "distance_Å": 2.17, "stretching_constant_eV_per_Å2": 3.3}, {"to": "1 O", "distance_Å": 2.23, "stretching_constant_eV_per_Å2": 1.7}, {"to": "1 O", "distance_Å": 2.25, "stretching_constant_eV_per_Å2": 0.0}], "principal_stiffnesses_against_moving_that_atom_alone_eV_per_Å2": {"Si": [22.8, 33.6, 36.1], "Zr in the pure crystal": [21.0, 22.5, 22.7]}}}, "agreement": "At 300 K, 1e20 of these defects per cm³ lower the mean conductivity by 20% in r²SCAN, 20% in HSE06 and 21% in PBEsol. So the methods agree closely on the added resistivity, whose largest value is 1.10 times the smallest. Beside that of the Zr that it replaces, the guest's mean stiffness is 53% higher in r²SCAN, 54% higher in HSE06 and 40% higher in PBEsol. In every method the change of the bonds alone scatters more than that of mass. The lowest resonance is at 7.5 THz in r²SCAN, 5.4 THz in HSE06 and 3.2 THz in PBEsol.", "structure": {"host": {"cell_in_Å": {"r²SCAN": {"a": 5.153, "b": 5.229, "c": 5.327, "β": 99.356}, "HSE06": {"a": 5.146, "b": 5.204, "c": 5.318, "β": 99.431}, "PBEsol": {"a": 5.128, "b": 5.215, "c": 5.293, "β": 99.557}}, "sites_in_r²SCAN": [["Zr", "4e", 0.2237, 0.0419, 0.2903], ["O", "4e", 0.0506, 0.7425, 0.5215], ["O", "4e", 0.4302, 0.1654, 0.6567]], "starting_structure": "a measured one from the Crystallography Open Database"}, "the_guest's_place_in_r²SCAN_as_fractions_of_the_cell": [0.326, 0.029, 0.28], "nearby_atoms_in_r²SCAN_in_Å_from_the_guest_with_x_along_a_and_y_in_the_plane_of_a_and_b": [["Si", 0.0, 0.0, 0.0], ["O", 1.29, -0.99, 0.26], ["O", 0.57, 1.38, -0.72], ["O", -1.02, -0.92, -0.98], ["O", 0.07, 0.57, 1.62], ["O", -1.76, -1.6, 1.4], ["O", -2.31, 1.3, 1.13], ["O", -1.86, 1.39, -1.79], ["Zr", 1.96, -0.38, 2.27], ["O", 3.01, 1.19, 1.02], ["O", 1.66, -1.9, -2.3], ["Zr", -0.16, 2.24, -2.62]]}, "notes": {"on all the methods": ["These values are for this defect alone, spread at random, with no clusters or precipitates. The higher concentrations may be far more than the crystal can dissolve.", "In r²SCAN the guest has moved 0.5 Å off the site of the Zr that it replaces, so it isn't a plain substitution.", "Spin–orbit coupling is left out.", "In r²SCAN, the added resistivity at 1e20 per cm³ changes by 1.3% without the finest mesh of wavevectors, by relaxation times, and by 0.52% if the second neighbours' own force constants come from the strain alone.", "One of the pure crystal's shear moduli can be found from its long waves in two ways, which elasticity requires to agree. As speeds of sound, they differ by 9% in r²SCAN, probably from errors in the supercell's most distant force constants. ", "The fit of r²SCAN's third-order constants leaves 11% of the cubic forces unexplained, against 3 to 6% in most of our crystals, so the pure crystal's scattering is less sure.", "The pure crystal's own force constants and scattering rates were calculated once beforehand, in 842 core-hours, which the runs below leave out."]}, "run_times": ["r²SCAN relaxation in VASP (72 atoms): 1,157 s on 16 vCPUs (Intel Xeon).", "r²SCAN force constants in VASP, 4 runs (72 atoms): 1,025 to 2,594 s each on 16 vCPUs (AMD EPYC, Intel Xeon).", "the change in the force constants, and the supercell's stability, 4 runs: 1 to 2 s each on 4 vCPUs (AMD EPYC, Intel Xeon).", "r²SCAN relaxation in VASP (144 atoms): 939 s on 32 vCPUs (AMD EPYC).", "r²SCAN force constants in VASP, 16 runs (144 atoms): 829 to 4,286 s each on 32 vCPUs (AMD EPYC, Intel Xeon).", "the T-matrix, and the Boltzmann equation in phono3py, 3 runs: 178 to 315 s each on 16 vCPUs (AMD EPYC, Intel Xeon).", "the scattering's phase shifts, for any resonances, 3 runs: 65 to 93 s each on 16 vCPUs (AMD EPYC).", "HSE06 relaxation in VASP (72 atoms): 1,219 s on 32 vCPUs (AMD EPYC).", "HSE06 force constants in VASP, 8 runs (72 atoms): 2,091 to 2,844 s each on 32 vCPUs (AMD EPYC, Intel Xeon).", "PBEsol relaxation in VASP (72 atoms): 287 s on 16 vCPUs (AMD EPYC).", "PBEsol force constants in VASP, 2 runs (72 atoms): 723 to 2,673 s each on 16 vCPUs (AMD EPYC, Intel Xeon)."]}